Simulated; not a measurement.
{"formula": "MnPt", "space_group": "P4/mmm", "property": "relaxed structure and ground state", "method": {"name": "MS2", "program": "VASP 6.6.1", "in_general": "The crystal is relaxed with density functional theory in VASP, a plane-wave PAW code, using MS2, a meta-GGA functional, with spin. DFT starts from a learned potential's guess (PET-MAD or PET-OMat) where that lies near the starting structure, and from the starting structure too where the guess goes far. A few collinear magnetic orders are tried wherever a moment survives, and the relaxation keeps the starting symmetry unless such an order lowers it. All this is at 0 K, for perfectly ordered crystals, without zero-point energy, spin–orbit coupling, a Hubbard U or long-range dispersion forces. VASP gives the energies, forces and stresses, and our own optimiser moves the atoms and the cell, with the stress corrected for the finite cutoff. In our tests, runs on one structure settled in states up to 0.17 eV per atom apart, and volumes were up to 8% too small.", "caveats": ["In our tests on magnetic metals, MS2's runs in VASP on one structure settled in states up to 0.17 eV per atom apart."]}, "structure": {"cell": {"a": 2.789, "c": 3.67}, "sites": [["Mn", "1a", 0, 0, 0], ["Pt", "1d", 0.5, 0.5, 0.5]], "relaxed_in": "MS2", "starting_structure": "a measured one from the Crystallography Open Database", "before_relaxation": {"space_group": "P4/mmm", "cell": {"a": 2.83, "c": 3.66}, "sites": [["Mn", "1a", 0, 0, 0], ["Pt", "1d", 0.5, 0.5, 0.5]]}}, "values": {"volume_Å3_per_atom": 14.27, "density_g_per_cm3": 14.54, "formation_energy_eV_per_atom": -0.637, "band_gap_eV": 0.0, "magnetic_order": "antiferromagnetic", "net_spin_moment_μB_per_formula_unit": 0.0, "largest_atomic_spin_moment_μB": 3.86}, "measured": ["Measured at an unlisted temperature: a = 2.830 Å and c = 3.660 Å (Philosophical Magazine, Serie 8 10, 291, 1964; COD 1523307). The relaxed volume is 2.6% smaller."], "notes_on_the_results": {"notes": ["Relaxed MnPt: space group P4/mmm, 2 atoms in the primitive cell, 14.27 Å³ per atom, 14.54 g/cm³", "Neighbours: Mn has 8 Pt at 2.69 Å and 4 Mn at 2.79 Å [cuboctahedron]. Pt has 8 Mn at 2.69 Å and 4 Pt at 2.79 Å [cuboctahedron].", "Formation energy: −0.637 eV per atom, from antiferromagnetic distorted δ-Mn (space group I4/mmm, not its usual form) and fcc Pt (space group Fm-3m).", "Magnetism: antiferromagnetic, with no net moment. Spins are opposed in all of the Mn–Mn pairs at 2.79 Å and in none at 3.67 Å. The spins form alternating (110) layers, 2.0 Å apart. The moments within atomic spheres, whose radii are about 0.4 of each atom's shortest bond and so grow with it, are Mn ±3.86 μB.", "This is the lowest state found from 14 collinear starts. On one structure close to the final one, rougher runs with fewer k-points give the states these energies in meV per Mn, by the share of Mn–Mn pairs that are opposed: this order (all at 2.79 Å and none at 3.67 Å), −377; all at 2.79 Å and all at 3.67 Å, −262; none at 2.79 Å and all at 3.67 Å, −75; half at 2.79 Å and all at 3.67 Å, −59; parallel, 0. With each relaxed and with the full k-points, this state lies 306 meV per Mn below parallel spins.", "Band gap (MS2): none, so it is a metal. Its electrons could fill whole bands, but these overlap the next by at least 1.75 eV. The density of states at the Fermi level, averaged over about 0.1 eV, is 0.08 per eV per atom."]}, "run_times": {"this_calculation": ["VASP, MS2 single point, 21 runs (spin-polarised, light settings): from 45 s (2 atoms, 150 k-points) to 15 min (8 atoms, 400 k-points) on 4 vCPUs, summing to 81 min.", "VASP, MS2 single point (8 atoms, 384 k-points, spin-polarised, light settings): 5.9 min on 16 vCPUs (Intel Xeon).", "The learned potential PET-OMat, finite-difference Hessian to precondition DFT's relaxation, 4 runs: from 8 s (4 atoms) to 9 s (2 atoms) on 4 vCPUs (AMD EPYC), summing to 34 s.", "VASP, MS2 relaxation, 4 runs (spin-polarised): from 3.8 min (2 atoms, 1,536 k-points, 4 steps) to 20 min (4 atoms, 1,936 k-points, 4 steps) on 16 vCPUs, summing to 41 min.", "VASP, MS2 single point with band energies (4 atoms, 1,936 k-points, bands at 194 k-points, spin-polarised): 6.9 min on 16 vCPUs (Intel Xeon).", "Together these used 20 vCPU-hours."]}}